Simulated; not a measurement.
{"formula": "Ca(BF4)2", "space_group": "C2/m", "property": "relaxed structure and formation energy", "method": {"name": "r²SCAN", "program": "dft", "known_error": "On layered and molecular crystals in our tests, it missed measured formation enthalpies by 0.09 eV per atom on average, and without dispersion forces made volumes 4% too large. Its competing phases and elements may have used any of our builds. Put on one zero, their energies agreed within 0.13 meV per atom in nine of ten, but about one magnetic run in fifty ended in another state."}, "notes": ["A learned potential took the relaxation's first steps, and DFT finished it. No distortion of lower symmetry was looked for, except any that an order of spins or orbitals brings, so the crystal may be unstable against one.", "The hull is built from a list of measured and predicted phases of these elements, in the same method. Most of those were relaxed by a learned potential and then loosely by DFT, which in a few left the potential's cell as it was.", "A label such as F1 counts that element's sites, in the structure's order.", "The formation energy is relative to fcc Ca, α-rhombohedral B and F₂ molecules.", "The gap of a halide in r²SCAN is typically 25 to 35% too narrow, by our tests."], "caution": "Some of these results are doubtful; see the notes after them.", "structure": {"cell": {"a": 9.663, "b": 5.585, "c": 5.239, "beta": 90.28}, "sites": [["Ca", "2a", 0, 0, 0], ["B", "4i", 0.3304, 0, 0.3261], ["F", "4i", 0.1886, 0, 0.2557], ["F", "4i", 0.3454, 0, 0.5837], ["F", "8j", 0.1079, 0.295, 0.7844]], "relaxed_in": "r²SCAN", "before_relaxation": {"source": "a guess, made by putting other elements into another crystal's structure, and relaxing or resizing it with learned potentials", "space_group": "C2/m", "cell": {"a": 10.885, "b": 4.931, "c": 4.681, "beta": 106.12}, "sites": [["Ca", "2a", 0, 0, 0], ["B", "4i", 0.3421, 0, 0.3734], ["F", "4i", 0.2082, 0, 0.3022], ["F", "4i", 0.393, 0, 0.6812], ["F", "8j", 0.1177, 0.2668, 0.7481]]}}, "values": {"formation_energy_eV_per_atom": -3.424, "energy_above_hull_meV_per_atom": 37, "cohesive_energy_eV_per_atom": 5.38, "band_gap_eV": 8.85, "gap_is_direct": false, "least_direct_gap_eV": 8.87, "density_g_per_cm3": 2.51, "volume_Å3_per_atom": 12.85, "magnetic_order": "none", "dimensions_of_bonding": 2, "is_polar": false, "nearest_neighbours_Å": {"B–F": 1.36, "Ca–F": 2.26}, "neighbours": {"Ca": "6 F at 2.26 Å [CaF₆ octahedron, angles 86 to 94°]", "B": "4 F (1 at 1.36 and 3 at 1.42 Å)", "F1": "1 B at 1.42 Å and 1 Ca at 2.26 Å", "F2": "1 B at 1.36 Å", "F3": "1 B at 1.42 Å and 1 Ca at 2.26 Å"}, "lowest_mixture_of_other_formulas": [{"formula": "BF3", "space_group": "P2_1/c", "share_of_atoms": 0.727, "formation_energy_eV_per_atom": -2.998, "structure_is_from": "the Materials Project"}, {"formula": "CaF2", "space_group": "Fm-3m", "share_of_atoms": 0.273, "formation_energy_eV_per_atom": -4.245, "structure_is_from": "the Materials Project"}], "energy_above_that_mixture_meV_per_atom": -86}, "measured": ["Measured on CaB2F8 (Pbca): volume 12.56 Å³/atom (diffraction)."], "notes_on_the_results": {"notes": ["The crystal's relaxation moved far from the starting structure.", "Through its 6 F, Ca shares corners with 6 B. Through its 4 F, B shares corners with 3 Ca.", "The strongest bonds, judged by their lengths, form layers, and the shortest contact between those is F–F at 2.94 Å.", "The crystal lies 37 meV per atom above another structure of this formula, in space group Pbca. That structure has a formation energy of −3.461 eV per atom and 12.3 Å³ per atom, and is listed with 88 atoms in its primitive cell. On its own mesh of k-points, that structure's gap is 9.4 eV in r²SCAN. The Materials Project or the COD lists a sample in that space group.", "No moments survive from a start with parallel spins.", "The band gap is indirect, from a point near k = (0.67, 0, 0.11) to Γ. The least direct gap lies at Γ. Here k is in the reciprocal axes of the conventional cell."]}, "run_times": {"relaxation_and_ground_state": ["The learned potential PET-MAD, first guess at the structure, which DFT may not use (11 atoms): 15 s on 4 vCPUs (AMD EPYC).", "r²SCAN single point (11 atoms, 75 k-points, spin-polarised): 8 s on 4 vCPUs (AMD EPYC).", "r²SCAN relaxation, 2 runs (11 atoms): 8 s (64 k-points, 2 steps) and 23 s (75 k-points, 15 steps) on 4 vCPUs (AMD EPYC).", "r²SCAN relaxation (11 atoms, 256 k-points, 2 steps): 6 s on 16 vCPUs (AMD EPYC).", "r²SCAN single point with band energies, 2 runs (11 atoms, 64 k-points): 9 s (bands at 21 k-points) and 15 s (bands at 122 k-points) on 4 vCPUs (AMD EPYC).", "Together these used 6.8 vCPU-minutes."]}}